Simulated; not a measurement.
{"formula": "La2GaSn2", "space_group": "C2/m", "property": "Mössbauer parameters", "of": {"nucleus": "119Sn"}, "method": {"name": "r²SCAN", "program": "dft", "known_error": "In our tests its isomer shifts missed 27 measured ones by 0.12 mm/s on average, and its splittings were typically a quarter off, and too large for tin(II)."}, "notes": ["The parameters are for atoms at rest. Velocities are for the γ ray of 23.87 keV. The splitting has the sign of eQVzz, for the excited level's tabulated quadrupole moment Q of −132 mb (Stone, IAEA, INDC(NDS)-0833, 2021). A site's number counts its element's sites in the structure's order.", "The isomer shift is against CaSnO₃ or SnO₂, from the density at the nucleus by a straight line that is fitted to the measured shifts of 27 sites. How well it ranks similar crystals hasn't been tested.", "Spin–orbit coupling is left out, which can move the gradients at and beside Sn. In our tests it moved some heavy elements' by next to nothing, and Bi's in Bi₂Se₃ by over half.", "Where the asymmetry is near 1, the signs and Vzz's axis say little."], "structure": {"cell": {"a": 12.052, "b": 4.524, "c": 11.744, "beta": 113.44}, "sites": [["La", "4i", 0.0885, 0, 0.4055], ["La", "4i", 0.302, 0, 0.8497], ["Ga", "4i", 0.471, 0, 0.2167], ["Sn", "4i", 0.0689, 0, 0.9252], ["Sn", "4i", 0.3446, 0, 0.3635]], "relaxed_in": "r²SCAN", "starting_structure": "a calculated one from the Alexandria database"}, "values": {"sites": {"Sn1": {"isomer_shift_mm_per_s": 1.92, "quadrupole_splitting_mm_per_s": 0.84, "Vzz_1e21_V_per_m2": -8.91, "asymmetry": 0.94, "Vzz_axis": "at 65° to its shortest bond (to Ga)"}, "Sn2": {"isomer_shift_mm_per_s": 1.93, "quadrupole_splitting_mm_per_s": -0.83, "Vzz_1e21_V_per_m2": 9.0, "asymmetry": 0.82, "Vzz_axis": "at 17° to its shortest bond (to Ga)"}}, "mean_isomer_shift_mm_per_s": 1.92}, "ground_state": {"method": "r²SCAN", "program": "dft", "energy_above_hull_meV_per_atom": 28, "magnetic_order": "none"}, "notes_on_the_results": {"notes": ["By Löwdin's projections, Sn1's valence shell holds 1.28 s and 2.81 p electrons, of which the p orbital along the axis of Vzz holds 1.04 electrons, and the two across it 0.88 each on average; Sn2's valence shell holds 1.35 s and 2.99 p electrons, of which the p orbital along the axis of Vzz holds 0.91 electrons, and the two across it 1.04 each on average. These counts move charge from anions to cations, so they compare only between sites with like neighbours, and to about 0.03 electron. In our tests an imbalance of under 0.2 electron followed the gradient poorly. In a few test crystals an s electron was worth about +3.6 mm/s of shift, and a p electron −0.4."]}, "run_times": {"this_property": ["r²SCAN single point with electric field gradients, 2 runs (10 atoms): 21 s (675 k-points) and 44 s (1,512 k-points) on 16 vCPUs (AMD EPYC).", "r²SCAN single point (10 atoms, 384 k-points): 23 s on 16 vCPUs (AMD EPYC).", "Together these used 23 vCPU-minutes."]}}